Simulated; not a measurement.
{"formula": "Hf5Ga3B", "space_group": "P6_3/mcm", "property": "electric field gradients and quadrupole couplings", "method": {"name": "r²SCAN", "program": "dft", "known_error": "In our tests on 74 crystals, 83 quadrupole couplings of various elements lay typically 10% from the measured ones, and within 25% four times in five, though small ones can be far off."}, "notes": ["The gradients are for atoms at rest. Vzz is the tensor's principal value of largest size. A coupling is the size of eQVzz/h, for the isotope's tabulated quadrupole moment Q (Stone, IAEA, INDC(NDS)-0833, 2021). A site's number counts its element's sites in the structure's order.", "Spin–orbit coupling is left out, which can move the gradients at and beside Hf. In our tests it moved some heavy elements' by next to nothing, and Bi's in Bi₂Se₃ by over half."], "caution": "Some of these results are doubtful; see the notes after them.", "values": {"sites": {"Hf1": {"Vzz_1e21_V_per_m2": -0.75, "asymmetry": 0.0, "isotope": "177Hf", "quadrupole_coupling_size_MHz": 61.2, "highest_NQR_line_MHz": 13.1}, "Hf2": {"Vzz_1e21_V_per_m2": -10.3, "asymmetry": 0.05, "isotope": "177Hf", "quadrupole_coupling_size_MHz": 836, "highest_NQR_line_MHz": 179}, "Ga": {"Vzz_1e21_V_per_m2": 5.47, "asymmetry": 0.62, "Vzz_axis": "along c", "isotope": "69Ga", "quadrupole_coupling_size_MHz": 22.6, "highest_NQR_line_MHz": 12.0}, "B": {"Vzz_1e21_V_per_m2": 0.79, "asymmetry": 0.0, "isotope": "11B", "quadrupole_coupling_size_MHz": 0.774, "highest_NQR_line_MHz": 0.387}}}, "structure": {"cell": {"a": 8.098, "c": 5.61}, "sites": [["Hf", "4d", "1/3", "2/3", 0], ["Hf", "6g", 0.2372, 0, 0.25], ["Ga", "6g", 0.6052, 0, 0.25], ["B", "2b", 0, 0, 0]], "relaxed_in": "r²SCAN", "starting_structure": "a guess, made by putting other elements into another crystal's structure, and relaxing or resizing it with learned potentials"}, "ground_state": {"method": "r²SCAN", "program": "dft", "energy_above_hull_meV_per_atom": 9, "magnetic_order": "none"}, "notes_on_the_results": {"notes": ["By Löwdin's projections, Ga's p orbital along the axis of Vzz holds 0.80 electrons, and the two across it 0.90 each on average. These counts move charge from anions to cations, so they compare only between sites with like neighbours, and to about 0.03 electron. In our tests an imbalance of under 0.2 electron followed the gradient poorly.", "At Hf1, Hf2 and B, a coarser mesh of k-points may change the gradient by up to a quarter, or by 0.04 × 10²¹ V/m² where it is small."]}, "run_times": {"this_property": ["r²SCAN single point with electric field gradients (18 atoms, 768 k-points): 35 s on 16 vCPUs (Intel Xeon).", "r²SCAN single point with electric field gradients (18 atoms, 324 k-points): 82 s on 4 vCPUs (Intel Xeon).", "r²SCAN single point (18 atoms, 324 k-points): 1.8 min on 4 vCPUs (Intel Xeon).", "Together these used 22 vCPU-minutes."]}}